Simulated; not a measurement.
{"formula": "Ca2RhAl", "space_group": "R3m", "property": "electric field gradients and quadrupole couplings", "method": {"name": "r²SCAN+rVV10", "program": "dft", "known_error": "In our tests on 74 crystals, 83 quadrupole couplings of various elements lay typically 10% from the measured ones, and within 25% four times in five, though small ones can be far off."}, "notes": ["The gradients are for atoms at rest. Vzz is the tensor's principal value of largest size. A coupling is the size of eQVzz/h, for the isotope's tabulated quadrupole moment Q (Stone, IAEA, INDC(NDS)-0833, 2021). A site's number counts its element's sites in the structure's order."], "caution": "Some of these results are doubtful; see the notes after them.", "values": {"sites": {"Ca1": {"Vzz_1e21_V_per_m2": -0.04, "asymmetry": 0.0, "isotope": "43Ca", "quadrupole_coupling_size_MHz": 0.042, "highest_NQR_line_MHz": 0.009}, "Ca2": {"Vzz_1e21_V_per_m2": -0.05, "asymmetry": 0.0, "isotope": "43Ca", "quadrupole_coupling_size_MHz": 0.046, "highest_NQR_line_MHz": 0.01}, "Rh": {"Vzz_1e21_V_per_m2": null}, "Al": {"Vzz_1e21_V_per_m2": 3.48, "asymmetry": 0.0, "Vzz_axis": "along c", "isotope": "27Al", "quadrupole_coupling_size_MHz": 12.3, "highest_NQR_line_MHz": 3.7}}}, "structure": {"cell": {"a": 4.181, "c": 22.531}, "sites": [["Ca", "3a", 0, 0, 0], ["Ca", "3a", 0, 0, 0.1787], ["Rh", "3a", 0, 0, 0.4221], ["Al", "3a", 0, 0, 0.7562]], "relaxed_in": "r²SCAN+rVV10", "starting_structure": "a calculated one from the Alexandria database"}, "ground_state": {"method": "r²SCAN+rVV10", "program": "dft", "energy_above_hull_meV_per_atom": 119, "magnetic_order": "none"}, "notes_on_the_results": {"notes": ["In 10²¹ V/m², Vzz comes out as −0.07 (asymmetry 0.00) at Rh. That isn't given as a value, since it changes much with the k-points.", "By Löwdin's projections, Al's p orbital along the axis of Vzz holds 0.84 electrons, and the two across it 0.76 each on average. These counts move charge from anions to cations, so they compare only between sites with like neighbours, and to about 0.03 electron. In our tests an imbalance of under 0.2 electron followed the gradient poorly.", "At Ca1 and Ca2, a coarser mesh of k-points may change the gradient by up to a quarter, or by 0.04 × 10²¹ V/m² where it is small."]}, "run_times": {"this_property": ["r²SCAN+rVV10 single point with electric field gradients, 2 runs (4 atoms): 15 s (4,000 k-points) and 27 s (10,584 k-points) on 16 vCPUs (AMD EPYC).", "r²SCAN+rVV10 single point (4 atoms, 2,048 k-points): 27 s on 4 vCPUs (AMD EPYC).", "Together these used 13 vCPU-minutes."]}}